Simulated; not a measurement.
{"formula": "Tl2BaPuCl8", "space_group": "P2/m", "property": "magnetic ground state among collinear orders", "method": {"name": "r²SCAN+rVV10", "program": "dft", "known_error": "On compounds of Ce, Yb and the actinides in our tests, it told rightly whether a magnet has a net moment or is an antiferromagnet in 29 of 41, and gave moments to 30 of 43 that have no magnetic order."}, "notes": ["The moments are spins alone, and a site's is that within a sphere whose radius is about 0.4 of its atom's shortest bond.", "A label such as Cl2 counts that element's sites, in the structure's order.", "The values with spin–orbit coupling rest on a further run, with no atom moved and the spins started along c. All the others leave it out. A small change in an actinide's spin doesn't show that the coupling matters little.", "A partly filled 5f shell has several states in r²SCAN, and a calculation can end in one that is up to 0.1 eV per atom above the lowest, with another gap and another ranking of the magnetic orders.", "The moments on plutonium are the spins alone, without the orbital moment, which opposes the spin and is usually as large or larger. The real moments on plutonium, and their order, may be quite different, or they may vanish. With five 5f electrons plutonium's real moment is about 1 μB at most, and with six it is zero, so a larger spin here doesn't mean a larger real moment.", "r²SCAN puts the filled 5f levels of plutonium too high and the empty ones too low, so the real gap may be much wider than r²SCAN's, as it was by 1.5 to 2 eV in our tests of three dioxides."], "caution": "Some of these results are doubtful; see the notes after them.", "values": {"magnetic_order": "ferromagnetic", "kind_of_order_is_decided_in_this_method": false, "net_moment_μB_per_formula_unit": 4.0, "magnetisation_T": 0.13, "site_moments_μB": {"Pu": 4.02, "Cl2": -0.05, "Cl3": -0.03}, "with_spin_orbit": {"sizes_of_spin_moments_μB": {"Pu": 3.83}, "net_spin_moment_μB_per_formula_unit": 3.86}, "without_it_on_the_same_k_points": {"sizes_of_spin_moments_μB": {"Pu": 4.02}, "net_spin_moment_μB_per_formula_unit": 4.0}, "list_of_orders": [{"order": "spins opposed in none of the Pu–Pu pairs at 4.86 Å, all at 7.47 Å and all at 9.88 Å", "energy_meV_per_magnetic_atom": -19.6}, {"order": "spins opposed in none of the Pu–Pu pairs at 4.86 Å, all at 7.47 Å and none at 9.88 Å", "energy_meV_per_magnetic_atom": -19.5}, {"order": "spins opposed in all of the Pu–Pu pairs at 4.86 Å, all at 7.47 Å and all at 9.88 Å", "energy_meV_per_magnetic_atom": -19.0}, {"order": "spins opposed in all of the Pu–Pu pairs at 4.86 Å, all at 7.47 Å and none at 9.88 Å", "energy_meV_per_magnetic_atom": -19.0}, {"order": "parallel spins", "energy_meV_per_magnetic_atom": 0}]}, "structure": {"cell": {"a": 4.858, "b": 9.879, "c": 7.47, "beta": 91.05}, "sites": [["Tl", "2i", 0, 0.2502, 0], ["Ba", "1g", 0.5, 0, 0.5], ["Pu", "1h", 0.5, 0.5, 0.5], ["Cl", "2m", -0.0054, 0, 0.247], ["Cl", "2n", -0.0024, 0.5, 0.2977], ["Cl", "4o", 0.4957, 0.2826, 0.718]], "relaxed_in": "r²SCAN+rVV10", "starting_structure": "a calculated one from the Alexandria database"}, "ground_state": {"method": "r²SCAN+rVV10", "program": "dft", "energy_above_hull_meV_per_atom": 57}, "notes_on_the_results": {"notes": ["By their coarse meshes of k-points, the list's energies can be several meV off.", "The crystal's relaxation moved far from the starting structure.", "The crystal's strongest bonds, judged by their lengths, formed layers before its relaxation, and now form a three-dimensional network.", "The magnetic order is undecided, since the lowest states are too close to rank with confidence. One of them has opposed spins and no net moment, and the values are for another.", "No state is clearly lower than this one, of those found from 12 collinear starts. The list's distances and energies, per Pu, are from rougher runs with fewer k-points, on the structure to which parallel spins first relaxed. With the two compared states relaxed and with the full k-points, the best other state lies 0.3 meV per Pu lower. That is so slight that parallel spins are shown by convention. The list leaves out further states, from 0.0 up.", "The rougher runs and the final ones disagree by far more than their k-points explain, so they probably reached different fillings of the orbitals. So the differences from parallel spins in the list aren't couplings of the spins, and the order is in doubt."]}}